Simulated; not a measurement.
{"film": "amorphous In–Ga–Zn oxide (In:Ga:Zn = 2:1:2)", "defect": "an oxygen vacancy", "series": "Oxygen vacancies in amorphous In–Ga–Zn oxide (In:Ga:Zn = 2:1:2), from site to site", "method": "Plane-wave PAW DFT in our DFT code, at the one k-point (¼, ¼, ¼) and at the film's own fixed lattice. r²SCAN found the structures, with the middle of a smooth cutoff at 330 eV in the searches and then at 540 eV. HSE06, DD-PBE0 and HISS are single points at those structures, at 510 eV. DD-PBE0 has 1/ε∞ = 0.265 of exact exchange, by the film's calculated ε∞, and HISS is a double range-separated hybrid. An even number of electrons was relaxed without spin, and then tested for a lower magnetic state in r²SCAN, but in the hybrids only at saddles with a narrow gap. \"HSE06, relaxed\" is no single point, but has each structure converged again in HSE06. At each charge DFT relaxed starting structures about the site, and for a full shell that stayed there a learned potential proposed more. The lowest form at the site was taken, which needn't be the lowest in the cell. Where hops were searched, it then settled, step by step, into any lower minimum that it reaches with its electrons kept, either over less than 0.2 eV or, if that minimum is no hop away, by a way no higher than its lowest hop. Values are for the settled form unless they say otherwise. A vacancy lies at that O site of the perfect film which is left over when all O are matched to those by the least movement, so it can move while trapped electrons stay on some of the same metals. An ionised one often settles at another site, and its main level then includes that move. Annealing, which wasn't done, would let an ionised one find lower sites and the glass close up further about it, and so raise its levels. A formation energy has the Fermi level at the conduction edge, counts O from ½O₂ and H from ½H₂ at rest, and has Kumagai and Oba's correction for a charge's images. A level (q/q′) is the Fermi level at which those charges tie. Levels are counted from the same method's conduction edge in the perfect cell, with its atoms at rest, so a negative one is in the gap and a positive one in the band. That edge is at Γ, from a 2×2×2 mesh. Electrons that spread over more than a quarter of the atoms are the band's, and give no value. Atoms' shares and charges, lengths and harmonic wavenumbers are r²SCAN's. A free energy adds the ideal gas and three modes for each atom that comes or goes, and no other change in the film's vibrations or edges. To see whether the glass itself had relaxed, each full shell's form was undone, with any missing O put back in the best of up to 25 holes. A form one hop away wasn't, and may include such a gain. It's the end of one of the lowest few hops, and others may end lower. In, Ga and Zn count as bonded to O within 2.65, 2.35 and 2.5 Å, and to H within 2.45, 2.2 and 2.25. A bond to O is broken or made if it passes that by 0.15 Å on both sides. Coordinates are in Å from the O, the vacant site, the H or the middle of two H.", "film's_making": "The film is modelled by 7 cubic, periodic and stoichiometric cells of 161 atoms, with no surface and no hydrogen of their own. A learned potential cooled each from a melt, at 10 K/ps from 1,900 to 700 K, at no pressure. 1 more of this film's cells was dropped for beginning to crystallise. r²SCAN relaxed the cells to zero pressure, though a cube keeps a shear stress of about 1 GPa, and aged them: it put a vacancy (neutral, and +2) or a proton at each O, or a hydride beside each metal atom, relaxed, undid that and relaxed again, and kept any form that was over 0.04 eV lower with no O–O or metal–metal bond. A wider search can still find lower ones. A sputtered or ALD film isn't made so, and its structure may differ.", "known_errors": "At 34 sites r²SCAN's search was repeated with twice the effort and another seed. Of their 60 forms, 49 kept their energy within 0.05 eV. Seven came out lower, by up to 0.4 eV (about 30% of r²SCAN's gap), and four higher, by up to 0.75. Forms in five compositions were relaxed again in cells eight times as large, in r²SCAN at the lower cutoff and with no new search. Some bare vacancies then gave their electrons to the band, and fell by 0.4 to 1.5 eV (30% of r²SCAN's gap or more), so the small cell can hold forms that a film wouldn't. They were all three neutral ones whose filled level lay within 0.3 eV of the conduction edge, three of 13 from there to 0.7, and seven of nine at +1 within 0.6, but none of 13 deeper forms. With electrons kept at the defect, 39 levels moved by 0.05 eV (root mean square; 4% of that gap), and 81 formation energies by 0.06, but 20 others, in which more than five atoms move over 0.5 Å, by 0.18 (15%). At the same structures, 16 r²SCAN levels differed in VASP by 0.04 eV, and 40 formation energies by 0.07 (root mean squares; 3 and 5% of the gap). From each method's conduction edge, 29 levels lay on average 0.57 eV higher in r²SCAN than in the RPA with G₀W₀'s edge, and 0.40 higher in HSE06 (19 and 14% of G₀W₀'s gap). DD-PBE0's and HISS's differed from the RPA's by 2 and 5% of it (root mean squares), though their gaps are 17% wider. Where the ionised vacancy barely stays at its site, how far it settles depends on the search. ", "lab_check": "We found no measured thermodynamic level or formation energy of this defect in an amorphous film, so those and their trends with composition are unchecked. In crystalline ZnO, each method makes the vacancy deep, with no stable +1 charge, as is observed. Its filled level's depth there was 32% (1.0 eV) less than its absorption peak's energy in HSE06, which misses our bar of 0.8 eV, and 9 to 11% less in DD-PBE0 and HISS. With no bar set, 53 neutral vacancies' filled levels in amorphous InGaZnO₄ were compared with the mean optical depths of states in two sorts of transistor, which were put down to vacancies only by comparison with DFT. On average HSE06's were 17 and 31% too shallow, DD-PBE0's 36 and 13% too deep, and HISS's within 15%. HSE06's gap of amorphous InGaZnO₄ is 21% under measured ones, and DD-PBE0's and HISS's are 8 to 9% over.", "cell": {"atoms": "In28 Ga14 Zn28 O91", "side_Å": 12.74, "film's_density_g/cm³": 6.03}, "site": "cell 1, site 77 (In3), an O that was chosen at random, apart from its cell's others", "that_O_in_the_perfect_film": {"its_metals_(and_how_many_O_each_has)": "In at 2.07 Å (5 O), In at 2.09 Å (5 O), In at 2.20 Å (6 O)", "Bader_charge_e": -1.28, "electron's_potential_energy_over_the_mean_at_O_eV": 0.34, "atoms_within_3.5_Å_xyz": "O 0.00 0.00 0.00; In -1.36 0.95 1.24; In 2.04 0.45 0.11; In 0.14 -2.06 -0.78; O 2.16 -1.32 -1.05; O -1.59 -1.26 -1.99; O 1.81 2.38 -0.73; O 2.00 0.66 2.26; O -1.01 -0.53 2.94; O -3.12 0.06 0.59; In -1.30 0.63 -2.86; O -1.22 -3.09 0.38; O 0.77 0.80 -3.19"}, "cell's_gap_eV": {"r²SCAN": 1.28, "HSE06": 2.4, "DD-PBE0": 3.24, "HISS": 3.3, "HSE06, relaxed": 2.45}, "calculated_static_permittivity_in_the_correction": 13.2, "charges": [{"charge": "+2", "starting_structures": "26, of which 3 went to another place or bonding", "film's_change": {"furthest_move": "Zn by 1.15 Å", "move_over_0.5_Å": "2 Zn, 4 O and 1 In", "bonds_broken": "1 In–O and 3 Zn–O", "bonds_made": "1 In–O and 2 Zn–O"}, "atoms_within_3.5_Å_xyz": "O 1.92 -1.25 -0.92; O -1.34 -1.10 -1.77; In 0.19 -2.38 -0.86; In -1.59 1.22 1.55; In 2.47 0.57 -0.14; O 1.96 0.64 2.05; O 1.65 2.45 -0.49; O -1.01 -0.46 2.88; O -3.05 0.22 0.60; In -1.41 0.77 -2.84; O -1.27 -3.05 0.39; O 0.67 0.89 -3.20; Zn -3.15 -0.86 -1.00", "formation_energy_eV": {"r²SCAN": 3.55, "HSE06": 3.76, "DD-PBE0": 4.51, "HISS": 4.88, "HSE06, relaxed": 3.8}, "of_which_the_images'_correction_in_r²SCAN_eV": 0.38, "a_lower_form_one_hop_away": {"hop": "the vacancy moves", "barrier_in_r²SCAN_eV": 0.51, "formation_energy_eV": {"r²SCAN": 3.0, "HSE06": 3.19, "DD-PBE0": 3.95, "HISS": 4.25, "HSE06, relaxed": 3.25}}}, {"charge": "+1", "starting_structures": "4", "trapped_electrons": {"of_the_highest_filled_level": "In with 4 O has 29% (and gains 0.46 e), In with 4 O has 8% (and gains 0.15 e)", "closest_of_those_metals": "In–In at 3.64 Å, against 3.62 in the perfect film"}, "film's_change": {"furthest_move": "In by 0.36 Å"}, "trapped_electrons'_Kohn–Sham_level_eV": {"r²SCAN": -0.62, "HSE06": -1.13, "DD-PBE0": -1.89, "HISS": -1.66, "HSE06, relaxed": -1.16}, "formation_energy_eV": {"r²SCAN": 3.57, "HSE06": 3.55, "DD-PBE0": 3.95, "HISS": 4.25, "HSE06, relaxed": 3.59}, "of_which_the_images'_correction_in_r²SCAN_eV": 0.13}, {"charge": "0", "starting_structures": "28", "trapped_electrons": {"of_the_highest_filled_level": "In with 4 O has 24% (and gains 0.69 e), In with 4 O has 14% (and gains 0.39 e)", "closest_of_those_metals": "In–In at 3.10 Å, against 3.62 in the perfect film"}, "film's_change": {"furthest_move": "In by 0.34 Å"}, "atoms_within_3.5_Å_xyz": "In -1.13 1.01 1.06; In 1.80 0.49 0.20; O 1.95 -1.26 -0.99; In 0.18 -2.38 -0.88; O -1.47 -1.22 -1.91; O -3.01 0.14 0.60; O 1.82 2.38 -0.77; O -0.95 -0.55 2.91; O 1.99 0.66 2.34; In -1.34 0.66 -2.88; O 0.73 0.82 -3.18; O -1.22 -3.11 0.41", "trapped_electrons'_Kohn–Sham_level_eV": {"r²SCAN": -0.6, "HSE06": -1.14, "DD-PBE0": -1.9, "HISS": -1.61, "HSE06, relaxed": -1.21}, "formation_energy_eV": {"r²SCAN": 3.35, "HSE06": 3.08, "DD-PBE0": 3.12, "HISS": 3.49, "HSE06, relaxed": 3.08}, "a_lower_form_one_hop_away": {"hop": "the vacancy moves", "barrier_in_r²SCAN_eV": 1.26, "formation_energy_eV": {"r²SCAN": 3.25, "HSE06": 3.0, "DD-PBE0": 3.05, "HISS": 3.44, "HSE06, relaxed": 2.99}}}], "level_(+2/0)_from_the_conduction_edge_eV": {"r²SCAN": -0.1, "HSE06": -0.34, "DD-PBE0": -0.69, "HISS": -0.69, "HSE06, relaxed": -0.36}, "that_level_with_the_lower_forms_one_hop_away_eV": {"r²SCAN": 0.13, "HSE06": -0.09, "DD-PBE0": -0.45, "HISS": -0.4, "HSE06, relaxed": -0.13}, "stable_charge_at_the_conduction_edge,_before_any_hop": {"r²SCAN": "0", "HSE06": "0", "DD-PBE0": "0", "HISS": "0", "HSE06, relaxed": "0"}, "those_methods_agree_on_it": true, "levels_with_every_charge_at_the_chosen_site_eV": {"(+2/+1)": {"r²SCAN": 0.02, "HSE06": -0.2, "DD-PBE0": -0.56, "HISS": -0.62, "HSE06, relaxed": -0.22}, "(+1/0)": {"r²SCAN": -0.22, "HSE06": -0.47, "DD-PBE0": -0.83, "HISS": -0.77, "HSE06, relaxed": -0.5}}, "correlation_energy_U_there,_the_second_electron's_level_less_the_first's_eV": {"r²SCAN": -0.24, "HSE06": -0.27, "DD-PBE0": -0.26, "HISS": -0.15, "HSE06, relaxed": -0.29}, "notes": ["At charge +2, the film doesn't go back once the defect is undone, but in r²SCAN stays 0.24 eV over where it began.", "In r²SCAN, the other charge is the stable one after that hop."], "note_on_the_runs": "A run of rough relaxations has up to four, with the time of all and the steps of the longest.", "run_times": ["rough r²SCAN relaxations of a search, in our DFT code, 27 runs (160 to 161 atoms): 54 to 464 s each on 8 vCPUs (AMD EPYC, Intel Xeon).", "relaxations with a learned potential, and not DFT, 2 runs (160 atoms): 6 to 7 s each on one shared H100.", "r²SCAN relaxation and single point, in our DFT code, 4 runs (160 to 161 atoms): 141 to 488 s each on 8 vCPUs (AMD EPYC, Intel Xeon).", "single points in HSE06, DD-PBE0, HISS, with the search for lower states, in our DFT code, 4 runs (160 to 161 atoms): 36 to 121 s each on one H200.", "HSE06 relaxation and single point, in our DFT code, 4 runs (160 to 161 atoms): 20 to 51 s each on one H200.", "rough r²SCAN relaxations of a search, in our DFT code (160 atoms): 597 s on 4 vCPUs (Intel Xeon).", "the molecule O₂ in each method, in our DFT code (2 atoms): 48 s on one H200.", "r²SCAN force constants by finite differences, in our DFT code (161 atoms): 143 s on 8 vCPUs (AMD EPYC).", "rough r²SCAN relaxations of a search, in our DFT code (161 atoms): 8 s on one H200.", "r²SCAN relaxation and single point, in our DFT code (161 atoms): 17 s on one H200.", "single points in r²SCAN, HSE06, DD-PBE0, HISS, with the search for lower states, in our DFT code (161 atoms): 134 s on one H200.", "single points in HSE06, with the search for lower states, in our DFT code (161 atoms): 34 s on one H200."]}